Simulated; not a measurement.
{"formula": "C9H10N4S2", "space_group": "P-1", "property": "point defect", "of": {"defect": "Si on N's site", "site": ["N", "2i", 0.2768, 0.4875, 0.9667]}, "method": {"name": "r²SCAN+rVV10 supercell at one k-point, searched from several starting structures in PBEsol, corrected for its size, and set against HSE06's band edges", "program": "VASP 6.6.1, with our DFT code for the band edges and the permittivity, and pydefect 0.10.1 for the correction", "known_error": "Twenty-four acceptors' levels were 0.26 eV from measured ones on average, and mostly too deep; formation energies were 0.5 eV off for Schottky and Frenkel pairs, nearly all in halides, and a like calculation of neutral oxygen vacancies was 0.8 eV off."}, "notes": ["The remaining notes are on the crystal's structure and ground state.", "In a crystal of molecules, the gap in r²SCAN+rVV10 was typically 35 to 45% narrower than by G₀W₀ in our tests."], "caution": "Some of these results are doubtful; see the notes after them.", "structure": {"cell": {"a": 6.81, "b": 9.19, "c": 9.471, "alpha": 68.49, "beta": 72.32, "gamma": 73.67}, "sites": [["C", "2i", 0.0264, 0.176, 0.4811], ["C", "2i", 0.0875, 0.7186, 0.4414], ["C", "2i", 0.1881, 0.3624, 0.0768], ["C", "2i", 0.205, 0.0777, 0.0789], ["C", "2i", 0.2578, 0.2393, 0.0133], ["C", "2i", 0.2644, 0.1551, 0.607], ["C", "2i", 0.2729, 0.6456, 0.9447], ["C", "2i", 0.3871, 0.7151, 0.8038], ["C", "2i", 0.3945, 0.4344, 0.8433], ["H", "2i", 0.0308, 0.856, 0.5962], ["H", "2i", 0.0883, 0.3717, 0.1871], ["H", "2i", 0.0948, 0.063, 0.1918], ["H", "2i", 0.1328, 0.0578, 0.0004], ["H", "2i", 0.1859, 0.6993, 0.035], ["H", "2i", 0.2437, 0.6504, 0.4458], ["H", "2i", 0.3441, -0.0162, 0.0932], ["H", "2i", 0.4147, 0.8356, 0.7585], ["H", "2i", 0.4626, 0.1632, 0.7251], ["H", "2i", 0.4306, 0.958, 0.4016], ["N", "2i", 0.2241, 0.1044, 0.5072], ["N", "2i", 0.2768, 0.4875, 0.9667], ["N", "2i", 0.3879, 0.2851, 0.8668], ["N", "2i", 0.4437, 0.1064, 0.6566], ["S", "2i", 0.0573, 0.2968, 0.6726], ["S", "2i", 0.5057, 0.5845, 0.6939]], "relaxed_in": "r²SCAN+rVV10", "starting_structure": "a measured one from the Crystallography Open Database"}, "values": {"host_band_gap_eV": 4.21, "stable_charges": [1, 0, -1], "transition_levels": [{"charges": "+1/0", "above_valence_band_eV": 1.17, "below_conduction_band_eV": 3.03}, {"charges": "0/-1", "above_valence_band_eV": 2.41, "below_conduction_band_eV": 1.79}], "formation_energy_with_fermi_level_at_valence_band_top_eV": {"+1": 4.58, "0": 5.75, "-1": 8.16}, "formation_energy_with_fermi_level_in_mid_gap_eV": 5.75, "growth_for_these_energies": {"chemical_potentials_from_elements_at_0_K_eV": {"Si": -3.2, "N": -0.09}, "in_equilibrium_with": ["the phases into which the crystal would decompose, in its place", "elemental C", "solid C₃H₆N₆", "solid (NH₄)₂S₅ from the Materials Project", "solid (NH₄)₂S from OQMD", "solid (NH₄)₂Si(NH₃)S₃·2NH₃ from the Materials Project"]}, "unpaired_electrons": {"+1": 0, "0": 1, "-1": 0}, "capture_of_a_carrier": {"charge_before": -1, "captures": "hole", "zero_phonon_line_eV": 2.41, "relaxation_energy_eV": 0.7, "mean_phonon_energy_meV": 73, "huang_rhys_factor": null, "classical_barrier_to_nonradiative_capture_eV": 1.03, "emission_peak_if_radiative_eV": 1.71, "emission_width_at_300_K_eV": 0.57}}, "ground_state": {"method": "r²SCAN+rVV10", "program": "our DFT code", "energy_above_hull_meV_per_atom": 216, "magnetic_order": "none"}, "notes_on_the_results": {"notes": ["Charges from +1 to −1 were calculated, in a supercell of 100 atoms whose images lie 9.8 Å apart. There, at one mean-value k-point, away from Γ, VASP relaxed eleven defect structures with PBEsol, and then, with r²SCAN+rVV10, the best at each charge that the defect held. A relaxation stops, often at its first step in the second functional, once it is predicted to gain under 4 meV more in the first or 8 meV in the second, and that gain is counted. One that runs out of steps may have up to 50 meV left. The size correction (after Kumagai and Oba) uses a static permittivity of 3.4 to 3.9 by axis. Of the four sites that N has, only three were calculated.", "Aligned by the mean electrostatic potential, HSE06's valence-band top lies 0.42 eV below r²SCAN+rVV10's, and its conduction-band bottom 0.42 eV above r²SCAN+rVV10's, whose gap is 3.37 eV with the supercell's settings. Unless it is said below, a deep level stays put while those edges move, so its depth changes by that edge's shift.", "At a charge of −1, it has 3 C at 1.79 to 1.83 Å, where N had 3 C at 1.38 Å, and lies 0.4 Å off the site, and one H atom has moved 1.3 Å off its site. At a charge of 0, with one unpaired electron and 65% of the atoms' spin on four C and one Si, it has 4 C at 1.82 to 2.12 Å, where N had 3 C at 1.38 Å, and lies 0.8 Å off the site, and one H atom has moved 1.1 Å off its site. At a charge of +1, it has 4 C at 1.82 to 2.01 Å, where N had 3 C at 1.38 Å, and lies 0.8 Å off the site, and one H atom has moved 1.1 Å away from the defect's site.", "By these energies the crystal can't form from H₂ and N₂ at 1000 K and 1 bar (−0.71 eV for H and −1.03 eV for N), so, of the growths that its competing phases allow, the one that needs the least of those gases is taken, whether or not it is the best. These energies put the crystal 216 meV per atom above its competing phases of other formulas, so it is taken as level with them, which narrows the chemical potentials' range or fixes them.", "At a charge of −1 the defect can capture a hole from the valence-band top, which frees 2.41 eV. The atoms then move, by 6.9 amu^½ Å in mass-weighted distance, and give 0.70 eV to phonons, so the emission peaks at 1.71 eV. Of that relaxation, 0.11 eV is the correction for the cell's size, mostly for the ions' polarisation beyond it. The motion and its forces are only those within the cell. By the forces that set off that motion, the phonons' mean energy is 73 meV, and so the Huang–Rhys factor is 9.6. That makes the band 0.54 eV wide at half its height in the cold, and 0.57 eV at 300 K. The two states' parabolas cross 1.0 eV up, which is the classical barrier to capture without light. Any error in HSE06's gap passes into these energies. Stiff modes rule the phonons' mean energy, and far softer ones the atoms' motion, so that Huang–Rhys factor can't be trusted. The hole is taken from its band's edge, though by this method it first traps itself in this crystal, by perhaps 0.22 eV, which would lower the zero-phonon line by as much. In our tests in GaN, this method's emission peaks were 0.15 to 0.9 eV too low.", "It didn't settle on every site, so a lower one may have been missed.", "No growth is in equilibrium with so unstable a crystal. Its own atoms' chemical potentials are on average 0.22 eV higher than those that are used, and one element's may be many times that, which would shift the formation energies, but not the levels.", "Only the nearest neighbours are listed, so longer bonds may be left out. HSE06 often makes so wide a gap too narrow, by a few tenths of an eV or, in the widest, by over 2 eV, so levels may lie further from one edge or both than is given, and one just inside the true gap may be missed. The edges' error also passes into the formation energies of charged states, and of those with a shallow or localised carrier."]}, "run_times": {"this_property": ["Our DFT code, r²SCAN single point, 2 runs (50 atoms): 9 s (24 k-points) and 13 s (80 k-points) on 16 vCPUs (AMD EPYC).", "Our DFT code, r²SCAN single point with band energies, 4 runs (50 atoms): from 9 s (45 k-points, bands at 4 k-points) to 25 s (24 k-points, bands at 93 k-points) on 16 vCPUs (AMD EPYC), summing to 61 s.", "Our DFT code, HSE06 single point with band energies (50 atoms, 12 k-points, bands at 3 k-points): 2.4 min on 16 vCPUs (AMD EPYC).", "Our DFT code, r²SCAN DFPT Γ-point phonons, permittivity and Born charges with their ground state (50 atoms, 24 k-points, further k-points of its own for the field's response): 99 s on 16 vCPUs (AMD EPYC).", "pydefect, finite-size charge corrections, 11 runs: 2 to 3 s each on 4 vCPUs, summing to 24 s.", "Its runs, timed or not, include those on the perfect crystal, and any on an element, but not those behind its hull of competing phases."]}}